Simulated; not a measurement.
{"formula": "Fe2VAl", "space_group": "Fm-3m", "property": "lattice thermal conductivity", "of": {"temperature_K": 300}, "method": {"name": "the phonons' Boltzmann equation with three-phonon, four-phonon and isotope scattering, and wave-like tunnelling between branches, on forces from r²SCAN", "program": "The DFT code, phono3py 4.13 and FourPhonon 1.3, with our own scripts for the force constants", "known_error": "In our test of r²SCAN near 300 K on 44 crystals that are bonded in three dimensions, it lay typically 13% above single crystals' measured values and 50% above polycrystals', and one in ten was off by a factor of 2."}, "notes": ["The crystal is taken as perfectly ordered, and any mixing of its elements on one kind of site, as in a solid solution, would usually lower the conductivity, and greatly if their masses differ widely.", "The conductivity is a mean over directions, for the perfect lattice as it is at 0 K, whether or not that survives to this temperature.", "The force constants were fitted to the forces in 72 randomly displaced supercells, without the long-range forces of Born charges, for which the crystal's gap in r²SCAN is too narrow.", "The strongest bonds set the cubic forces' share, which says little of a loosely held atom.", "The carriers' medians are weighted by the heat that each mode carries, and that of the free path needn't be the product of the other two. These medians follow whichever modes still carry the heat, so more scattering can raise them.", "Branches are counted from the lowest at each wavevector.", "The phonons' mesh has 3,375 wavevectors, and a listed mode's share of the heat is that of all its equivalent wavevectors together. The modes nearest Γ also stand for the longer waves that the mesh misses, so their shares, and those of the lowest frequencies, depend on the mesh.", "The grains' walls are taken to scatter every phonon.", "Wavevectors q are in the reciprocal axes of the conventional cell.", "The remaining notes are on the crystal's structure and ground state.", "In an intermetallic compound, boride, carbide or silicide of a transition metal, the gap in r²SCAN can be too wide as well as too narrow."], "structure": {"cell": {"a": 5.657}, "sites": [["Fe", "8c", 0.25, 0.25, 0.25], ["V", "4a", 0, 0, 0], ["Al", "4b", 0.5, 0.5, 0.5]], "relaxed_in": "r²SCAN", "starting_structure": "a calculated one from the Materials Project"}, "values": {"conductivity_W_per_m_K": 90, "isotopically_pure_conductivity_W_per_m_K": 97, "conductivity_in_100_nm_grains_W_per_m_K": 48, "frequency_below_which_heat_is_carried_in_100_nm_grains_cm-1": {"50%": 217, "90%": 309}, "percent_of_heat_by_the_lowest_three_branches_in_100_nm_grains": 63, "lattice_thermal_diffusivity_mm2_per_s": 29, "isochoric_heat_capacity_MJ_per_m3_K": 3.1, "heat_carriers": {"median_free_path_nm": 66, "median_speed_km_per_s": 3.7, "median_lifetime_ps": 21, "percent_of_heat_capacity_that_carries_half_the_heat": 7.1}, "frequency_below_which_heat_is_carried_cm-1": {"50%": 202, "90%": 302}, "percent_of_heat_by_frequency_cm-1": {"0 to 50": 4, "50 to 100": 15, "100 to 150": 13, "150 to 200": 18, "200 to 250": 25, "250 to 300": 14, "300 to 350": 11}, "percent_of_heat_by_branch": {"1": 19, "2": 24, "3": 28, "4": 4, "5": 2, "6": 3, "7 to 12": 19}, "modes_that_carry_the_most_heat": [{"branch": 3, "at": "q = (1/15, 1/15, 1/15)", "equivalent_wavevectors": 8, "frequency_cm-1": 55, "speed_km_per_s": 7.9, "lifetime_ps": 100, "percent_of_heat": 2.7}, {"branch": 3, "at": "q = (1/5, 1/15, 1/15)", "equivalent_wavevectors": 24, "frequency_cm-1": 102, "speed_km_per_s": 7.5, "lifetime_ps": 31, "percent_of_heat": 1.8}, {"branch": 3, "at": "q = (2/15, 2/15, 0)", "equivalent_wavevectors": 12, "frequency_cm-1": 88, "speed_km_per_s": 7.7, "lifetime_ps": 43, "percent_of_heat": 1.4}, {"branch": 3, "at": "q = (1/3, 1/5, 1/15)", "equivalent_wavevectors": 48, "frequency_cm-1": 176, "speed_km_per_s": 6.5, "lifetime_ps": 19, "percent_of_heat": 1.3}, {"branch": 1, "at": "q = (1/15, 1/15, 1/15)", "equivalent_wavevectors": 8, "frequency_cm-1": 33, "speed_km_per_s": 4.8, "lifetime_ps": 130, "percent_of_heat": 1.3}, {"branch": 2, "at": "q = (1/15, 1/15, 1/15)", "equivalent_wavevectors": 8, "frequency_cm-1": 33, "speed_km_per_s": 4.8, "lifetime_ps": 130, "percent_of_heat": 1.3}, {"branch": 3, "at": "q = (2/15, 0, 0)", "equivalent_wavevectors": 6, "frequency_cm-1": 62, "speed_km_per_s": 7.8, "lifetime_ps": 72, "percent_of_heat": 1.3}, {"branch": 3, "at": "q = (2/5, 4/15, 2/15)", "equivalent_wavevectors": 48, "frequency_cm-1": 212, "speed_km_per_s": 5.4, "lifetime_ps": 24, "percent_of_heat": 1.1}], "heat_capacity_weighted_anharmonic_linewidth_percent_of_frequency": 0.16, "cubic_forces_at_classical_thermal_displacements_percent_of_harmonic": 9, "four_phonon_percent_of_heat_carrying_phonons_scattering": 6, "tunnelling_percent_of_conductivity": 0}, "measured": ["The measured thermal conductivity of the lattice is 26 W/(m K), with the electrons' share subtracted, at 300 K, by the laser flash method, on a polycrystal (Diack-Rasselio et al., Journal of Alloys and Compounds, 2022).", "Defects scatter too, so a real sample's value tends to lie below a perfect crystal's.", "Measured: thermal conductivity 22.8 W/(m K) (polycrystal, 300 K, less the electrons' part, measured total less the Wiedemann-Franz part)."], "ground_state": {"method": "r²SCAN", "program": "dft", "energy_above_hull_meV_per_atom": 0, "magnetic_order": "none"}, "notes_on_the_results": {"notes": ["The conductivity would be 8% higher without four-phonon scattering, and 5% lower in the relaxation-time approximation.", "Our own correction for the longest sound waves, which phono3py's mesh samples poorly, gives 5% of the conductivity.", "By the fitted force constants, the lowest optical mode at Γ is 257 cm⁻¹, with 70% of its kinetic energy on V and 29% on Fe; and the lowest mode of the waves that double the cell, at L, is 216 cm⁻¹, moving the atoms mostly across the wavevector, with 57% of its kinetic energy on V and 43% on Fe.", "A separate calculation of its harmonic spectrum, by frozen waves, found no imaginary mode at its own wavevectors."]}, "run_times": {"this_property": ["Drawing of randomly displaced supercells: 1 s on 4 vCPUs (AMD EPYC).", "r²SCAN single point, 70 runs: from 10 s (20 atoms, 80 k-points) to 58 s (32 atoms, 120 k-points) on 16 vCPUs (AMD EPYC), summing to 28 min.", "r²SCAN single point, 6 runs (16 atoms, 96 k-points): 29 to 38 s each on 4 vCPUs (AMD EPYC), summing to 3.5 min.", "phono3py and FourPhonon, phonon Boltzmann transport with three-phonon scattering and randomly sampled four-phonon processes, after a fit of force constants to given forces (4 atoms, 3,375 three-phonon q-points): 1.8 min on 16 vCPUs (AMD EPYC).", "Together these used 8.1 vCPU-hours."]}}